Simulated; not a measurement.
{"formula": "C18H11BrCl2N2O", "space_group": "P-1", "property": "electric field gradients and quadrupole couplings", "method": {"name": "r²SCAN+rVV10", "program": "dft", "known_error": "In our tests on 74 crystals, 83 quadrupole couplings of various elements lay typically 10% from the measured ones, and within 25% four times in five, though small ones can be far off."}, "notes": ["The gradients are for atoms at rest. Vzz is the tensor's principal value of largest size. A coupling is the size of eQVzz/h, for the isotope's tabulated quadrupole moment Q (Stone, IAEA, INDC(NDS)-0833, 2021). A site's number counts its element's sites in the structure's order.", "Our tests had no ²H, and no ¹⁴N in a molecule. Where water or a CH₃, NH₃ or NH₄ group turns, a measured coupling is an average, and can be far smaller.", "The remaining notes are on the crystal's structure and ground state.", "In a crystal of molecules, the gap in r²SCAN+rVV10 was typically 35 to 45% narrower than by G₀W₀ in our tests."], "caution": "Some of these results are doubtful; see the notes after them.", "structure": {"cell": {"a": 8.703, "b": 9.362, "c": 11.552, "alpha": 102.9, "beta": 102.32, "gamma": 112.99}, "sites": [["C", "2i", 0.0231, 0.2208, 0.3389], ["C", "2i", 0.0473, 0.1982, 0.2212], ["C", "2i", 0.1057, 0.1669, 0.4251], ["C", "2i", 0.0922, 0.7119, 0.6302], ["C", "2i", 0.1227, 0.5322, 0.7648], ["C", "2i", 0.1495, 0.1233, 0.1903], ["C", "2i", 0.1615, 0.618, 0.6724], ["C", "2i", 0.2071, 0.0908, 0.395], ["C", "2i", 0.2271, 0.0693, 0.2774], ["C", "2i", 0.2625, 0.5261, 0.9787], ["C", "2i", 0.2652, 0.689, 0.5185], ["C", "2i", 0.2711, 0.6051, 0.8892], ["C", "2i", 0.278, 0.6054, 0.6028], ["C", "2i", 0.3948, 0.539, 0.6224], ["C", "2i", 0.3981, 0.5879, 0.0927], ["C", "2i", 0.423, 0.7528, 0.9197], ["C", "2i", 0.4387, 0.1811, 0.9673], ["C", "2i", 0.4527, 0.2651, 0.8821], ["H", "2i", 0.0183, 0.7657, 0.849], ["H", "2i", 0.0012, 0.5259, 0.7812], ["H", "2i", 0.0891, 0.1839, 0.5166], ["H", "2i", 0.0936, 0.4033, 0.7223], ["H", "2i", 0.1666, 0.1062, 0.0988], ["H", "2i", 0.2698, 0.05, 0.4629], ["H", "2i", 0.312, 0.7789, 0.3785], ["H", "2i", 0.3221, 0.0653, 0.9447], ["H", "2i", 0.3886, 0.5232, 0.1599], ["H", "2i", 0.4064, 0.6498, 0.4058], ["H", "2i", 0.4332, 0.8178, 0.8528], ["O", "2i", 0.1546, 0.7529, 0.5337], ["N", "2i", 0.3413, 0.7152, 0.432], ["N", "2i", 0.4957, 0.4873, 0.6405], ["Br", "2i", 0.3597, 0.9582, 0.2328], ["Cl", "2i", 0.0745, 0.3435, 0.9475], ["Cl", "2i", 0.281, 0.1817, 0.7401]], "relaxed_in": "r²SCAN+rVV10", "starting_structure": "a measured one from the Crystallography Open Database"}, "values": {"sites": {"C1": {"Vzz_1e21_V_per_m2": 2.26, "asymmetry": 0.57}, "C2": {"Vzz_1e21_V_per_m2": 2.55, "asymmetry": 0.09}, "C3": {"Vzz_1e21_V_per_m2": 2.62, "asymmetry": 0.08}, "C4": {"Vzz_1e21_V_per_m2": 4.14, "asymmetry": 0.37}, "C5": {"Vzz_1e21_V_per_m2": 0.97, "asymmetry": 0.88}, "C6": {"Vzz_1e21_V_per_m2": 2.51, "asymmetry": 0.22}, "C7": {"Vzz_1e21_V_per_m2": 1.28, "asymmetry": 0.84}, "C8": {"Vzz_1e21_V_per_m2": 2.6, "asymmetry": 0.23}, "C9": {"Vzz_1e21_V_per_m2": -3.42, "asymmetry": 0.86}, "C10": {"Vzz_1e21_V_per_m2": -3.34, "asymmetry": 0.78}, "C11": {"Vzz_1e21_V_per_m2": -2.74, "asymmetry": 0.23}, "C12": {"Vzz_1e21_V_per_m2": 2.2, "asymmetry": 0.44}, "C13": {"Vzz_1e21_V_per_m2": -1.75, "asymmetry": 0.77}, "C14": {"Vzz_1e21_V_per_m2": -3.57, "asymmetry": 0.07}, "C15": {"Vzz_1e21_V_per_m2": 2.22, "asymmetry": 0.36}, "C16": {"Vzz_1e21_V_per_m2": 2.95, "asymmetry": 0.11}, "C17": {"Vzz_1e21_V_per_m2": 2.35, "asymmetry": 0.25}, "C18": {"Vzz_1e21_V_per_m2": -3.45, "asymmetry": 0.67}, "H1": {"Vzz_1e21_V_per_m2": 2.88, "asymmetry": 0.07, "isotope": "2H", "quadrupole_coupling_size_MHz": 0.199, "highest_NQR_line_MHz": 0.153}, "H2": {"Vzz_1e21_V_per_m2": 2.7, "asymmetry": 0.03, "isotope": "2H", "quadrupole_coupling_size_MHz": 0.187, "highest_NQR_line_MHz": 0.141}, "H3": {"Vzz_1e21_V_per_m2": 2.9, "asymmetry": 0.07, "isotope": "2H", "quadrupole_coupling_size_MHz": 0.201, "highest_NQR_line_MHz": 0.154}, "H4": {"Vzz_1e21_V_per_m2": 2.65, "asymmetry": 0.03, "isotope": "2H", "quadrupole_coupling_size_MHz": 0.183, "highest_NQR_line_MHz": 0.139}, "H5": {"Vzz_1e21_V_per_m2": 2.89, "asymmetry": 0.07, "isotope": "2H", "quadrupole_coupling_size_MHz": 0.2, "highest_NQR_line_MHz": 0.153}, "H6": {"Vzz_1e21_V_per_m2": 2.87, "asymmetry": 0.07, "isotope": "2H", "quadrupole_coupling_size_MHz": 0.199, "highest_NQR_line_MHz": 0.153}, "H7": {"Vzz_1e21_V_per_m2": 3.65, "asymmetry": 0.17, "isotope": "2H", "quadrupole_coupling_size_MHz": 0.253, "highest_NQR_line_MHz": 0.2}, "H8": {"Vzz_1e21_V_per_m2": 2.89, "asymmetry": 0.06, "isotope": "2H", "quadrupole_coupling_size_MHz": 0.2, "highest_NQR_line_MHz": 0.153}, "H9": {"Vzz_1e21_V_per_m2": 2.77, "asymmetry": 0.07, "isotope": "2H", "quadrupole_coupling_size_MHz": 0.191, "highest_NQR_line_MHz": 0.147}, "H10": {"Vzz_1e21_V_per_m2": 2.9, "asymmetry": 0.22, "isotope": "2H", "quadrupole_coupling_size_MHz": 0.2, "highest_NQR_line_MHz": 0.161}, "H11": {"Vzz_1e21_V_per_m2": 2.82, "asymmetry": 0.07, "isotope": "2H", "quadrupole_coupling_size_MHz": 0.195, "highest_NQR_line_MHz": 0.149}, "O": {"Vzz_1e21_V_per_m2": 14.6, "asymmetry": 0.38, "isotope": "17O", "quadrupole_coupling_size_MHz": 9.06, "highest_NQR_line_MHz": 2.65}, "N1": {"Vzz_1e21_V_per_m2": -7.93, "asymmetry": 0.42, "isotope": "14N", "quadrupole_coupling_size_MHz": 3.92, "highest_NQR_line_MHz": 3.35}, "N2": {"Vzz_1e21_V_per_m2": -6.45, "asymmetry": 0.68, "isotope": "14N", "quadrupole_coupling_size_MHz": 3.19, "highest_NQR_line_MHz": 2.93}, "Br": {"Vzz_1e21_V_per_m2": 71.2, "asymmetry": 0.06, "isotope": "79Br", "quadrupole_coupling_size_MHz": 531, "highest_NQR_line_MHz": 266}, "Cl1": {"Vzz_1e21_V_per_m2": 34.8, "asymmetry": 0.13, "Vzz_axis": "towards a neighbouring C", "isotope": "35Cl", "quadrupole_coupling_size_MHz": 68.7, "highest_NQR_line_MHz": 34.4}, "Cl2": {"Vzz_1e21_V_per_m2": 35.5, "asymmetry": 0.17, "Vzz_axis": "towards a neighbouring C", "isotope": "35Cl", "quadrupole_coupling_size_MHz": 70.1, "highest_NQR_line_MHz": 35.2}}}, "ground_state": {"method": "r²SCAN+rVV10", "program": "dft", "energy_above_hull_meV_per_atom": 329, "magnetic_order": "none"}, "notes_on_the_results": {"notes": ["By Löwdin's projections, Cl1's p orbital along the axis of Vzz holds 1.28 electrons, and the two across it 1.93 each on average; Cl2's p orbital along the axis of Vzz holds 1.27 electrons, and the two across it 1.94 each on average. These counts move charge from anions to cations, so they compare only between sites with like neighbours, and to about 0.03 electron. In our tests such counts followed large changes of a gradient, but not always those of about 10%.", "Where the asymmetry is near 1, Vzz's sign and axis say little.", "The remaining notes are on the crystal's structure and ground state.", "Its volume ends 5% smaller than in the measured structure from which it began. The calculation leaves out thermal and zero-point expansion."]}, "run_times": {"this_property": ["r²SCAN+rVV10 single point with electric field gradients (70 atoms, 60 k-points): 26 s on 16 vCPUs (AMD EPYC).", "r²SCAN+rVV10 single point (70 atoms, 60 k-points): 72 s on 16 vCPUs (Intel Xeon).", "Together these used 26 vCPU-minutes."]}}